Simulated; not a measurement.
{"formula": "Sc5AgAl4", "space_group": "P4/mmm", "property": "plasma frequency and Fermi velocity", "method": {"name": "r²SCAN", "program": "The DFT code and BoltzTraP2 26.3.1", "known_error": "In our tests on 28 metals, its plasma frequencies missed the measured ones by 13% in the median and were mostly too high, most of all in the magnets Fe and FeSn, at 1.7 and 2.6 times the measured."}, "notes": ["BoltzTraP2 interpolated the bands from 12480 irreducible k-points. The sums over the Fermi surface are at 300 K, without spin–orbit coupling. The plasma frequency is Drude's, unscreened. All electrons are taken to have one mean free path λ, which isn't calculated. Correlations that make electrons heavier are left out."], "values": {"plasma_frequency_eV": 2.89, "rms_fermi_velocity_1e5_m_per_s": 3.06, "resistivity_times_mean_free_path_1e-16_ohm_m2": 22.2, "lowest_plasma_frequency_eV": 1.78, "highest_plasma_frequency_eV": 3.31, "resistivity_times_mean_free_path_along_best_axis_1e-16_ohm_m2": 16.7, "resistivity_times_mean_free_path_along_worst_axis_1e-16_ohm_m2": 64.1}, "structure": {"cell": {"a": 3.373, "c": 17.031}, "sites": [["Sc", "1a", 0, 0, 0], ["Sc", "2g", 0, 0, 0.1973], ["Sc", "2g", 0, 0, 0.398], ["Ag", "1d", 0.5, 0.5, 0.5], ["Al", "2h", 0.5, 0.5, 0.0984], ["Al", "2h", 0.5, 0.5, 0.2973]], "relaxed_in": "r²SCAN", "starting_structure": "a calculated one from the Alexandria database"}, "ground_state": {"method": "r²SCAN", "program": "dft", "energy_above_hull_meV_per_atom": 9, "magnetic_order": "none"}, "notes_on_the_results": {"notes": ["The plasma frequency is 3.31 eV in the ab plane and 1.78 along c, with a root mean square of 2.89. On their own k-mesh, these sums have 0.66 states per eV and atom at the Fermi level.", "The resistivity times λ is 16.7 × 10⁻¹⁶ Ω m² in the ab plane and 64.1 along c, with a harmonic mean of 22.2."]}, "run_times": {"this_property": ["r²SCAN single point with band energies (10 atoms, 256 k-points, bands at 56 k-points): 17 s on 4 vCPUs (AMD EPYC).", "r²SCAN single point with band energies, 21 runs (10 atoms, 256 k-points): from 7 s (bands at 128 k-points) to 38 s (bands at 1,560 k-points) on 16 vCPUs (AMD EPYC), summing to 7.4 min.", "BoltzTraP2, band interpolation and Boltzmann transport, 5 runs (10 atoms, 8 bands): from 4 s (56 irreducible k-points) to 25 s (1,764 irreducible k-points) on 4 vCPUs, summing to 46 s.", "BoltzTraP2, band interpolation and Boltzmann transport, 2 runs (10 atoms, 8 bands): 94 s (4,680 irreducible k-points) and 14 min (12,480 irreducible k-points) on 32 vCPUs.", "Together these used 10 vCPU-hours."]}}